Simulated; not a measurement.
{"formula": "RbCuZrS3", "space_group": "Cmcm", "property": "relaxed structure and ground state", "method": {"name": "r²SCANh", "program": "dft", "in_general": "The crystal is relaxed with density functional theory in a plane-wave PAW code, using r²SCANh, a hybrid of r²SCAN with a tenth of exact exchange, with spin. DFT starts from a learned potential's guess (PET-MAD or PET-OMat) where that lies near the starting structure, and from the starting structure too where the guess goes far. A few collinear magnetic orders are tried wherever a moment survives, and the relaxation keeps the starting symmetry unless such an order lowers it. All this is at 0 K, for perfectly ordered crystals, without zero-point energy, spin–orbit coupling, a Hubbard U or long-range dispersion forces. Here r²SCAN relaxes each crystal first and searches its magnetic orders. r²SCANh then relaxes it again on a coarser k-mesh, and its energy is corrected to the usual mesh by the change that r²SCAN shows between the two. That leaves an error of about 2 meV per atom in an insulator, and up to 20 in a metal. Where both functionals give a crystal no moments and a gap of over 0.15 eV, and r²SCAN shows that the coarser mesh displaces its structure, that is corrected in the same way."}, "values": {"volume_Å3_per_atom": 22.7, "density_g_per_cm3": 4.1, "formation_energy_eV_per_atom": -1.532, "band_gap_eV": 1.46, "least_direct_gap_eV": 1.46, "magnetic_order": "none"}, "structure": {"cell": {"a": 3.767, "b": 14.723, "c": 9.822}, "sites": [["Rb", "4c", 0, 0.2571, 0.25], ["Cu", "4c", 0, 0.5349, 0.25], ["Zr", "4a", 0, 0, 0], ["S", "4c", 0, 0.9417, 0.25], ["S", "8f", 0, 0.3842, 0.5519]], "relaxed_in": "r²SCANh", "starting_structure": "a calculated one from the Alexandria database", "before_relaxation": {"space_group": "Cmcm", "cell": {"a": 3.785, "b": 14.941, "c": 9.861}, "sites": [["Rb", "4c", 0, 0.2562, 0.25], ["Cu", "4c", 0, 0.5328, 0.25], ["Zr", "4a", 0, 0, 0], ["S", "4c", 0, 0.94, 0.25], ["S", "8f", 0, 0.385, 0.5535]]}}, "notes_on_the_results": {"notes": ["Relaxed RbCuZrS₃: space group Cmcm, 12 atoms in the primitive cell, 22.70 Å³ per atom, 4.10 g/cm³", "Neighbours: Rb has 8 S (2 at 3.31, 4 at 3.41 and 2 at 3.51 Å). Cu has 4 S (2 at 2.28 and 2 at 2.33 Å) and 4 Zr at 3.14 Å [CuS₄ tetrahedron, angles 108 to 117°]. Zr has 6 S (4 at 2.59 and 2 at 2.60 Å) and 4 Cu at 3.14 Å [ZrS₆ octahedron, angles 87 to 93°]. S1 has 2 Cu at 2.33 Å (108° apart), 2 Zr at 2.60 Å and 2 Rb at 3.31 Å. S2 has 1 Cu at 2.28 Å, 2 Zr at 2.59 Å and 3 Rb (2 at 3.41 and 1 at 3.51 Å). The shortest Rb–Rb distance is 3.77 Å, Cu–Cu 3.77 Å, Zr–Zr 3.77 Å and Rb–Cu 3.78 Å.", "Formation energy: −1.532 eV per atom, from bcc Rb (space group Im-3m), fcc Cu (space group Fm-3m), ω-Zr (space group P6/mmm; r²SCANh puts this form 13 meV per atom lower than hcp Zr) and orthorhombic S₈ (space group Fddd).", "Magnetism: no moments. No lower state with moments came from a search in r²SCAN, or from a start with high spins in r²SCANh.", "r²SCAN had relaxed the crystal to 22.74 Å³ per atom.", "Band gap (r²SCANh): 1.46 eV, direct, at Γ. On this structure r²SCAN's gap is 0.86 eV, and direct."]}, "run_times": {"this_calculation": ["The learned potential PET-MAD, first guess at the structure, which DFT may not use (12 atoms): 14 s on 4 vCPUs (Intel Xeon).", "r²SCAN single point, 5 runs (12 atoms): from 9 s (192 k-points) to 20 s (48 k-points) on 4 vCPUs, summing to 72 s.", "r²SCAN relaxation (12 atoms, 80 k-points, 5 steps): 17 s on 4 vCPUs (Intel Xeon 6975P-C).", "r²SCANh single point, 3 runs (12 atoms): from 14 s (81 k-points) to 78 s (48 k-points) on 16 vCPUs, summing to 2.4 min.", "r²SCANh single point, 2 runs (12 atoms, 48 k-points): 98 s and 3.7 min (spin-polarised) on 16 vCPUs (Intel Xeon).", "PBEsol+U single point (12 atoms, 10 k-points, spin-polarised): 10 s on 4 vCPUs (Intel Xeon Platinum 8259CL).", "r²SCANh relaxation (12 atoms, 48 k-points, 4 steps): 44 s on 16 vCPUs (AMD EPYC).", "r²SCAN single point with band energies, 2 runs (12 atoms, 120 k-points): 13 s (bands at 4 k-points) and 31 s (bands at 118 k-points) on 4 vCPUs (Intel Xeon 6975P-C).", "r²SCANh single point with band energies (12 atoms, 81 k-points, bands at 3 k-points): 27 s on 16 vCPUs (AMD EPYC).", "Together these used 2.5 vCPU-hours."]}}